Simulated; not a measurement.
{"formula": "B6C", "space_group": "R-3m", "property": "Seebeck coefficient against doping and temperature", "of": {"carriers": "holes"}, "method": {"name": "Boltzmann equation at a constant relaxation time, on r²SCAN's bands with spin–orbit coupling", "program": "The DFT code and BoltzTraP2 26.3.1", "known_error": "In our tests on six undoped semimetals at 300 K, it had the wrong sign in four, and missed the measured coefficients by 9 to 177 μV/K. In later tests with the DFT code on ScAs and WSi₂, whose bands overlap by over 1 eV, it had the right signs, and missed their small coefficients by up to 7 μV/K. Our only test on a doped crystal whose bands overlap by over 0.1 eV in r²SCAN was Cu₃SbSe₄, which is really a semiconductor, and there it missed measured coefficients by up to 340 μV/K."}, "notes": ["BoltzTraP2 interpolated the bands from 806 k-points that symmetry leaves distinct, and misses further points near the edges by about 3 meV.", "Each mass is that of one parabolic band with as many holes and the same conductivity or Seebeck coefficient. Those are of the holes alone, and count the undoped crystal's own among them.", "The values without an axis are for grains of all orientations side by side.", "While one sign of carrier conducts, the coefficient depends on how the relaxation time changes with energy, and not on its length. The second set of values has scattering in proportion to the density of states, which in doped crystals missed measurements by more, nearly always falling short, and sometimes had the wrong sign. Among undoped semimetals it had the measured sign in CoSi, NbP, NbAs, TaAs and ScAs, but on r²SCAN's bands not in Fe₂VAl.", "Doping only moves the Fermi level in the static crystal's bands, which is crude at 10²¹ per cm³. Phonon drag and polarons are left out, and whether the crystal can be so doped or so heated isn't calculated."], "caution": "Some of these results are doubtful; see the notes after them.", "values": {"net_doping_per_cm3": [1e+18, 1e+19, 1e+20, 1e+21], "seebeck_coefficient_microvolt_per_K": {"300 K": [47, 47, 51, 56], "600 K": [45, 46, 51, 72], "900 K": [36, 37, 42, 70]}, "seebeck_coefficient_with_scattering_by_density_of_states_microvolt_per_K": {"300 K": [-101, -101, -95, -18], "600 K": [-95, -95, -98, -91], "900 K": [-81, -81, -84, -99]}, "seebeck_coefficient_by_axis_microvolt_per_K": {"a": {"300 K": [23, 24, 28, 41], "600 K": [15, 16, 20, 48], "900 K": [6, 6, 11, 41]}, "c": {"300 K": [113, 113, 111, 81], "600 K": [135, 136, 136, 115], "900 K": [133, 133, 135, 128]}}, "conductivity_over_relaxation_time_1e18_per_ohm_m_s": {"300 K": [42, 42, 45, 68], "600 K": [48, 48, 50, 67], "900 K": [54, 55, 55, 67]}, "conductivity_over_relaxation_time_by_axis_1e18_per_ohm_m_s": {"a": {"300 K": [47, 47, 48, 64], "600 K": [54, 54, 55, 65], "900 K": [62, 62, 62, 68]}, "c": {"300 K": [33, 34, 38, 77], "600 K": [36, 37, 40, 71], "900 K": [39, 39, 42, 66]}}, "undoped_seebeck_coefficient_microvolt_per_K": {"300 K": 47, "600 K": 45, "900 K": 36}, "undoped_seebeck_coefficient_with_scattering_by_density_of_states_microvolt_per_K": {"300 K": -101, "600 K": -95, "900 K": -81}, "undoped_seebeck_coefficient_by_axis_microvolt_per_K": {"a": {"300 K": 23, "600 K": 15, "900 K": 6}, "c": {"300 K": 113, "600 K": 135, "900 K": 133}}, "undoped_conductivity_over_relaxation_time_1e18_per_ohm_m_s": {"300 K": 42, "600 K": 48, "900 K": 54}, "undoped_conductivity_over_relaxation_time_by_axis_1e18_per_ohm_m_s": {"a": {"300 K": 47, "600 K": 54, "900 K": 62}, "c": {"300 K": 33, "600 K": 36, "900 K": 39}}, "undoped_carriers_of_each_sign_per_cm3": {"300 K": 3.7e+20, "600 K": 4.7e+20, "900 K": 5.9e+20}, "fermi_level_below_the_valence_band_top_eV": {"300 K": [0.05, 0.05, 0.06, 0.11], "600 K": [0.02, 0.02, 0.03, 0.09], "900 K": [-0.02, -0.02, -0.01, 0.06]}, "conductivity_mass_in_electron_masses": {"300 K": [0.61, 0.61, 0.62, 0.69], "600 K": [0.74, 0.74, 0.74, 0.8], "900 K": [0.88, 0.88, 0.89, 0.94]}, "seebeck_mass_in_electron_masses": {"300 K": [4.0, 4.0, 4.0, 3.7], "600 K": [3.5, 3.5, 3.5, 3.3], "900 K": [3.2, 3.2, 3.2, 3.1]}, "highest_power_factor_over_relaxation_time_1e10_W_per_m_K2_s": {"300 K": 22, "600 K": 34, "900 K": 33}, "doping_at_that_power_factor_per_cm3": {"300 K": 1e+21, "600 K": 1e+21, "900 K": 1e+21}, "seebeck_coefficient_at_that_power_factor_microvolt_per_K": {"300 K": 56, "600 K": 72, "900 K": 70}, "overlap_of_these_bands_eV": 0.41}, "structure": {"cell": {"a": 5.541, "c": 12.218}, "sites": [["B", "18h", 0.1125, 0.8875, 0.3886], ["B", "18h", 0.1601, 0.8399, 0.1409], ["C", "6c", 0, 0, 0.1307]], "relaxed_in": "r²SCAN", "starting_structure": "a calculated one from the Open Quantum Materials Database"}, "ground_state": {"method": "r²SCAN", "program": "dft", "energy_above_hull_meV_per_atom": 54, "magnetic_order": "none"}, "notes_on_the_results": {"notes": ["The undoped crystal's own electrons and holes change the coefficient by 10 μV/K or more up to 10²¹ per cm³ at 300 K, up to 10²¹ at 600 K and up to 10²¹ at 900 K, and the second set's often at heavier doping and lower temperature too. Those values hang on the overlap, and on giving electrons and holes the same relaxation time. r²SCAN can close a real gap.", "The bands have an overlap of 0.41 eV, against an overlap of 0.41 eV without spin–orbit coupling. A narrow gap or an overlap can change much with the method, and these results with it.", "Within 0.3 eV of their top, the valence bands have maxima at Γ (one valley), at a point near k = (0.31, 0.31, 0) (6 valleys, 0.02 eV lower) and at a point near k = (0.13, 0, 0.13) (6 valleys, 0.02 eV lower). Here k is in the reciprocal axes of the conventional cell. Valleys with a barrier of under 15 meV between them count as one.", "If the real crystal has a gap, even HSE06 may leave it too narrow or closed, since the structure was relaxed without one, which can move the bonds that set it.", "The undoped values hang on the overlap, and the coefficient above all on the assumption that electrons and holes have the same relaxation time. At 300, 600 and 900 K the two sets disagree even in its sign, so the bands alone don't settle it.", "The highest power factor is sought among the dopings of 10¹⁷ to 10²¹ per cm³ that give the coefficient the carriers' own sign, and leave the Fermi level within 0.5 eV of the overlap. At 300, 600 and 900 K it is still rising at one of those limits. At 300, 600 and 900 K its coefficient is under 100 μV/K in size, so the carriers' own conduction of heat would leave a poor thermoelectric."]}, "run_times": {"this_property": ["r²SCAN+SOC single point with band energies, 4 runs (14 atoms, 8×8×8 k-mesh): from 12 s (bands at 44 k-points) to 21 s (bands at 253 k-points) on 16 vCPUs (AMD EPYC), summing to 65 s.", "BoltzTraP2, band interpolation and Boltzmann transport (14 atoms, 6 bands, 806 irreducible k-points): 32 s on 4 vCPUs (AMD EPYC).", "BoltzTraP2, band interpolation and search for valleys (14 atoms, 6 bands, 806 irreducible k-points): 26 s on 4 vCPUs (AMD EPYC).", "Together these used 21 vCPU-minutes."]}}